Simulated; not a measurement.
{"formula": "RbCuZrSe3", "space_group": "Cmcm", "property": "the band gap in LAK, TASK, mTASK or HLE17, semilocal stand-ins for a hybrid", "method": {"name": "a meta-GGA made for gaps, starting from the crystal as relaxed in r²SCAN+rVV10", "program": "VASP 6.6.1", "settings": {"functional": "mTASK"}, "run_in": "mTASK", "in_general": "Each meta-GGA is self-consistent on the ground state's structure and magnetic order, without spin–orbit coupling. Against measured gaps, our mean signed errors for s–p semiconductors and for insulators over 4.5 eV were: TASK +0.1 and −0.5 eV, mTASK +0.4 and +0.5, LAK −0.2 and −2.4, HLE17 −0.3 and −1.7, and r²SCAN −0.6 and −2.5. All were low for oxides with empty d shells, and TASK averaged −0.7 in oxides and fluorides. VASP gives the levels, and our own scripts find the band edges. Any check in GPAW calls Libxc through a wrapper of our own for LAK and HLE17, and makes some of its PAW files afresh."}, "values": {"band_gap_in_mTASK_in_eV": 0.97, "excess_of_the_least_direct_gap_over_the_band_gap_in_mTASK_in_eV": 0}, "structure": {"cell": {"a": 3.891, "b": 15.067, "c": 10.187}, "sites": [["Rb", "4c", 0, 0.2543, 0.25], ["Cu", "4c", 0, 0.5346, 0.25], ["Zr", "4a", 0, 0, 0], ["Se", "4c", 0, 0.9374, 0.25], ["Se", "8f", 0, 0.3791, 0.5518]], "relaxed_in": "r²SCAN+rVV10", "starting_structure": "a calculated one from the Alexandria database"}, "notes_on_the_results": {"notes": ["Band gap in mTASK, by VASP, on the structure that r²SCAN+rVV10 gave: 0.97 eV, direct, at Γ.", "Band gap in r²SCAN+rVV10 itself, by our DFT code in the ground state: 0.48 eV, direct, at Γ."]}, "run_times": {"this_calculation": ["VASP, mTASK ground state and band-edge search (12 atoms, 81 k-points): 6.5 min on 16 vCPUs (AMD EPYC)."]}}